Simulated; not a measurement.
{"material": "NiAs₂ on β-Ga₂O₃(001)", "family": "contacts to zinc oxide and gallium oxide", "design": {"semiconductor": "beta-Ga2O3", "face": "(001)", "contact": "NiAs2"}, "name": "NiAs₂ on β-Ga₂O₃(001)", "semiconductor": "beta-Ga2O3", "semiconductor_face": "(001)", "contact": "NiAs2", "contact_structure": "relaxed from COD 9012572", "contact_space_group": "Pnnm", "spin": "none, so any magnetic order is left out", "terminating_element": null, "segregated_element": null, "method": "Periodic cells of alternating semiconductor and contact, each with two interfaces and its own orientation of the contact, which takes the strain. The learned potential PET-MAD chose each cell's endings and arrangement. The DFT code then relaxed all but the semiconductor's middle in r²SCAN (PAW, 480 eV). A barrier joins r²SCAN's Fermi level to the bulk's HSE06 band edges through the electrostatic potential in that middle. It and the interface energy are means of the cell's two interfaces. The interface energy is against the bulk semiconductor and the strained contact, whose strain energy is the learned potential's, at the chemical potentials given, which are in the middle of any range that is left free, and against the pure element for any added atoms. That with no reservoir has each cell at the potentials that favour it least, of those that the two crystals allow. A relaxation has settled once its forces are under 0.12 eV/Å and the next step promises under 0.03 eV, or once they are under 0.35 eV/Å and two steps have gained under 0.03 eV.", "check_against_measurements": {"summary": "This method failed its comparison with measurements on such contacts. Against published electron barriers of 28 contacts on ZnO and β-Ga₂O₃, it was 0.57 eV off (root mean square), and 0.28 eV too low on average. The difference between two contacts was 0.75 eV off, which is worse than the 0.25 eV of predicting none, as it makes barriers vary with the metal far more than measured ones do. Compounds and interface energies are unchecked. That comparison came before the search was made to favour stoichiometric faces, and a rerun of most of its cases was still worse than predicting none. The calculated gaps of ZnO and β-Ga₂O₃ are only 2.50 and 4.19 eV, against a measured 3.35 (as quoted in Allen's thesis, University of Canterbury, 2008) and 4.88 (as quoted by Mock et al., Physical Review B 96, 245205, 2017), so hole barriers are probably too low. So these values are this method's, and aren't known to be a real contact's.", "properties": {}}, "notes": ["arsenic's chemical potential is against its layers as r²SCAN relaxed them, which lie much further apart than in grey arsenic", "every interface is clean and at 0 K; the search lets the outer 3 to 4 Å of each crystal mix, which for a reactive metal can take up most or all of the contact, as that may be only 11 Å thick", "the search is short and can miss the lowest arrangement, and the barriers have no image lowering or band bending", "the k-mesh is shifted to leave out the zone's centre, so states at a band's very edge aren't sampled; a negative barrier means that the Fermi level lies in the band, and its size is rough", "in choosing the cells, any more or less O than a stoichiometric face has was priced at whichever end of the semiconductor's range of chemical potentials favours it least"], "caution": "Some of these results are doubtful; see the notes after them.", "electron_barrier_eV": 1.41, "hole_barrier_eV": 2.78, "hse06_band_gap_eV": 4.19, "interface_energy_J_per_m2": 1.53, "interface_energy_with_no_reservoir_J_per_m2": 1.57, "values_are": "means over the cells", "cells_without_a_result": 0, "barrier_standard_error_eV": 0.14, "barrier_standard_error_is": "from the 0.27 eV by which such a contact's cells usually scatter", "chemical_potentials_against_the_elements_eV": {"Ga": -2.61, "O": -1.74, "Ni": -0.42, "As": -0.21}, "cells": [{"contact_face": "(101)", "contact_strains_percent": [6.2, 2.4], "area_angstrom2": 74.5, "formula": "As40Ga64Ni20O96", "electron_barrier_eV": 1.37, "hole_barrier_eV": 2.82, "interface_energy_J_per_m2": 1.41, "k_mesh": [4, 2, 1], "largest_force_eV_per_angstrom": 0.094, "relaxation_settled": true, "thickest_mixed_layer_angstrom": 0.0, "contact_atoms": 60, "contact_atoms_over_3.6_angstrom_from_the_semiconductors": 36, "structure_from_the_learned_potential": {"lattice_angstrom": [[-6.077, 0.0, 0.0], [0.0, -12.256, 0.0], [1.259, 2.427, 36.539]], "species": ["As", "As", "As", "As", "As", "As", "As", "As", "Ni", "Ni", "Ni", "Ni", "As", "As", "As", "As", "O", "O", "O", "O", "Ga", "Ga", "Ga", "Ga", "O", "O", "O", "O", "Ga", "Ga", "Ga", "Ga", "O", "O", "O", "O", "O", "O", "O", "O", "Ga", "Ga", "Ga", "Ga", "O", "O", "O", "O", "Ga", "Ga", "Ga", "Ga", "O", "O", "O", "O", "O", "O", "O", "O", "Ga", "Ga", "Ga", "Ga", "O", "O", "O", "O", "Ga", "Ga", "Ga", "Ga", "O", "O", "O", "O", "O", "O", "O", "O", "Ga", "Ga", "Ga", "Ga", "O", "O", "O", "O", "Ga", "Ga", "Ga", "Ga", "O", "O", "O", "O", "O", "O", "O", "O", "Ga", "Ga", "Ga", "Ga", "O", "O", "O", "O", "Ga", "Ga", "Ga", "Ga", "O", "O", "O", "O", "O", "O", "O", "O", "Ga", "Ga", "Ga", "Ga", "O", "O", "O", "O", "Ga", "Ga", "Ga", "Ga", "O", "O", "O", "O", "O", "O", "O", "O", "Ga", "Ga", "Ga", "Ga", "O", "O", "O", "O", "Ga", "Ga", "Ga", "Ga", "O", "O", "O", "O", "O", "O", "O", "O", "Ga", "Ga", "Ga", "Ga", "O", "O", "O", "O", "Ga", "Ga", "Ga", "Ga", "O", "O", "O", "O", "As", "As", "As", "As", "Ni", "Ni", "Ni", "Ni", "As", "As", "As", "As", "As", "As", "As", "As", "Ni", "Ni", "Ni", "Ni", "As", "As", "As", "As", "As", "As", "As", "As", "Ni", "Ni", "Ni", "Ni", "As", "As", "As", "As", "As", "As", "As", "As", "Ni", "Ni", "Ni", "Ni"], "cartesian_positions_angstrom": [[-5.829, -7.915, -15.02], [-5.818, -1.811, -14.997], [-2.743, -0.339, -14.946], [-2.805, -6.427, -14.891], [-0.638, -4.812, -13.274], [-0.349, -10.967, -13.264], [-3.639, -3.494, -13.238], [-3.408, -9.614, -13.18], [-5.605, -8.696, -12.757], [-2.527, -11.928, -12.694], [-5.831, -2.535, -12.692], [-2.838, -5.797, -12.615], [-4.806, -0.395, -12.35], [-1.784, -8.002, -12.337], [-5.132, -6.468, -12.31], [-1.982, -1.912, -12.226], [-1.792, -11.98, -10.75], [-5.796, -6.014, -10.679], [-2.874, -5.881, -10.656], [-4.758, -12.131, -10.641], [-4.762, -8.871, -10.277], [-5.928, -2.766, -10.281], [-1.702, -8.884, -10.084], [-2.829, -2.762, -10.06], [-3.25, -9.856, -9.883], [-4.387, -3.714, -9.875], [-0.172, -9.892, -9.837], [-1.321, -3.797, -9.787], [-0.244, -11.806, -9.551], [-1.402, -5.672, -9.496], [-3.167, -11.756, -9.472], [-4.371, -5.635, -9.448], [-0.062, -1.432, -8.917], [-4.535, -7.582, -8.878], [-1.496, -7.543, -8.81], [-3.056, -1.418, -8.802], [-6.016, -5.514, -8.126], [-4.602, -11.639, -8.12], [-1.576, -11.628, -8.097], [-2.996, -5.508, -8.055], [-4.595, -1.268, -7.434], [-6.037, -7.415, -7.427], [-1.552, -1.276, -7.406], [-3.012, -7.411, -7.398], [-4.585, -3.179, -7.121], [-3.014, -9.321, -7.121], [-6.056, -9.317, -7.106], [-1.543, -3.182, -7.094], [-0.023, -4.177, -6.808], [-4.538, -10.31, -6.807], [-1.495, -10.298, -6.779], [-3.065, -4.156, -6.768], [-4.536, -7.05, -6.27], [-3.069, -0.912, -6.261], [-1.487, -7.047, -6.264], [-0.025, -0.916, -6.278], [-4.554, -10.77, -5.035], [-3.044, -4.651, -5.018], [-1.516, -10.783, -5.024], [-0.003, -4.643, -5.038], [-4.557, -7.505, -4.484], [-3.038, -1.377, -4.484], [-1.519, -7.505, -4.484], [0.0, -1.377, -4.484], [-4.557, -2.371, -4.196], [-3.038, -8.498, -4.196], [-1.519, -2.371, -4.196], [0.0, -8.498, -4.196], [-4.557, -4.28, -3.866], [-3.038, -10.408, -3.866], [-1.519, -4.28, -3.866], [0.0, -10.408, -3.866], [-4.557, -6.171, -3.178], [-3.038, -0.043, -3.178], [-1.519, -6.171, -3.178], [0.0, -0.043, -3.178], [-4.557, -10.242, -2.462], [-3.038, -4.115, -2.462], [-1.519, -10.242, -2.462], [0.0, -4.115, -2.462], [-4.557, -12.133, -1.775], [-3.038, -6.005, -1.775], [-1.519, -12.133, -1.775], [0.0, -6.005, -1.775], [-4.557, -1.787, -1.445], [-3.038, -7.915, -1.445], [-1.519, -1.787, -1.445], [0.0, -7.915, -1.445], [-4.557, -8.908, -1.156], [-3.038, -2.78, -1.156], [-1.519, -8.908, -1.156], [0.0, -2.78, -1.156], [-4.557, -5.652, -0.616], [-3.038, -11.78, -0.616], [-1.519, -5.652, -0.616], [0.0, -11.78, -0.616], [-4.557, -9.376, 0.616], [-3.038, -3.248, 0.616], [-1.519, -9.376, 0.616], [0.0, -3.248, 0.616], [-4.557, -6.119, 1.156], [-3.038, -12.247, 1.156], [-1.519, -6.119, 1.156], [0.0, -12.247, 1.156], [-4.557, -0.985, 1.445], [-3.038, -7.113, 1.445], [-1.519, -0.985, 1.445], [0.0, -7.113, 1.445], [-4.557, -2.894, 1.775], [-3.038, -9.022, 1.775], [-1.519, -2.894, 1.775], [0.0, -9.022, 1.775], [-4.557, -4.785, 2.462], [-3.038, -10.913, 2.462], [-1.519, -4.785, 2.462], [0.0, -10.913, 2.462], [-4.557, -8.857, 3.178], [-3.038, -2.729, 3.178], [-1.519, -8.857, 3.178], [0.0, -2.729, 3.178], [-4.557, -10.747, 3.866], [-3.038, -4.619, 3.866], [-1.519, -10.747, 3.866], [0.0, -4.619, 3.866], [-4.557, -0.401, 4.196], [-3.038, -6.529, 4.196], [-1.519, -0.401, 4.196], [0.0, -6.529, 4.196], [-4.557, -7.522, 4.484], [-3.038, -1.394, 4.484], [-1.519, -7.522, 4.484], [0.0, -1.394, 4.484], [-4.551, -4.247, 5.019], [-3.042, -10.384, 5.035], [-1.516, -4.254, 5.038], [-0.004, -10.371, 5.024], [-4.527, -7.987, 6.261], [-3.06, -1.847, 6.271], [-1.495, -7.982, 6.278], [-0.033, -1.851, 6.264], [-4.529, -4.744, 6.768], [-0.023, -10.857, 6.778], [-3.057, -10.845, 6.806], [-1.495, -4.722, 6.808], [-6.052, -5.718, 7.093], [-1.539, -11.838, 7.106], [-3.01, -5.72, 7.12], [-4.581, -11.834, 7.121], [-4.585, -1.488, 7.398], [-6.044, -7.623, 7.406], [-1.559, -1.485, 7.426], [-3.002, -7.632, 7.433], [-4.6, -3.391, 8.054], [-6.021, -9.527, 8.095], [-2.994, -9.516, 8.12], [-1.58, -3.384, 8.124], [-4.54, -7.48, 8.8], [-0.024, -1.356, 8.81], [-3.062, -1.317, 8.879], [-1.459, -7.466, 8.915], [-3.228, -3.265, 9.447], [-4.431, -9.399, 9.471], [-0.121, -3.227, 9.497], [-1.278, -9.351, 9.549], [-0.198, -5.102, 9.788], [-1.345, -11.264, 9.842], [-3.208, -5.184, 9.876], [-4.344, -11.296, 9.885], [-4.765, -6.136, 10.06], [-5.89, -0.014, 10.082], [-1.666, -6.132, 10.277], [-2.832, -0.029, 10.273], [-2.839, -9.024, 10.641], [-4.725, -3.019, 10.655], [-1.803, -2.884, 10.68], [-5.806, -9.172, 10.749], [-5.613, -6.99, 12.219], [-2.467, -2.433, 12.312], [-5.81, -0.895, 12.333], [-2.787, -8.508, 12.351], [-4.759, -3.103, 12.614], [-1.764, -6.365, 12.688], [-5.07, -9.225, 12.692], [-1.995, -0.202, 12.75], [-4.188, -11.54, 13.178], [-3.958, -5.406, 13.233], [-1.168, -10.194, 13.264], [-0.88, -4.089, 13.274], [-4.792, -2.475, 14.89], [-4.857, -8.563, 14.946], [-1.782, -7.086, 14.989], [-1.773, -0.981, 15.012], [-0.957, -3.256, 15.495], [-1.01, -9.368, 15.487], [-4.007, -6.283, 15.487], [-3.994, -0.158, 15.438], [-0.174, -5.507, 16.029], [-0.171, -11.627, 16.009], [-3.202, -4.041, 16.009], [-3.241, -10.157, 16.001], [-3.954, -0.967, 17.699], [-3.97, -7.092, 17.736], [-0.927, -2.439, 17.737], [-0.928, -8.562, 17.739], [-3.172, -3.236, 18.267], [-3.173, -9.365, 18.268], [-0.142, -6.301, 18.284], [-0.124, -0.17, 18.252], [-2.389, -5.505, 18.834], [-2.374, -11.637, 18.797], [-5.413, -4.035, 18.799], [-5.413, -10.168, 18.798], [-0.091, -0.966, 20.503], [-0.094, -7.101, 20.524], [-3.136, -2.434, 20.528], [-3.099, -8.573, 20.536], [-5.386, -3.215, 21.041], [-5.333, -9.361, 21.05], [-2.349, -6.311, 21.098], [-2.335, -0.188, 21.049]]}, "structure_relaxed_in_r2scan": {"lattice_angstrom": [[-6.077, 0.0, 0.0], [0.0, -12.256, 0.0], [1.187, 2.421, 36.637]], "species": ["As", "As", "As", "As", "As", "As", "As", "As", "Ni", "Ni", "Ni", "Ni", "As", "As", "As", "As", "O", "O", "O", "O", "Ga", "Ga", "Ga", "Ga", "O", "O", "O", "O", "Ga", "Ga", "Ga", "Ga", "O", "O", "O", "O", "O", "O", "O", "O", "Ga", "Ga", "Ga", "Ga", "O", "O", "O", "O", "Ga", "Ga", "Ga", "Ga", "O", "O", "O", "O", "O", "O", "O", "O", "Ga", "Ga", "Ga", "Ga", "O", "O", "O", "O", "Ga", "Ga", "Ga", "Ga", "O", "O", "O", "O", "O", "O", "O", "O", "Ga", "Ga", "Ga", "Ga", "O", "O", "O", "O", "Ga", "Ga", "Ga", "Ga", "O", "O", "O", "O", "O", "O", "O", "O", "Ga", "Ga", "Ga", "Ga", "O", "O", "O", "O", "Ga", "Ga", "Ga", "Ga", "O", "O", "O", "O", "O", "O", "O", "O", "Ga", "Ga", "Ga", "Ga", "O", "O", "O", "O", "Ga", "Ga", "Ga", "Ga", "O", "O", "O", "O", "O", "O", "O", "O", "Ga", "Ga", "Ga", "Ga", "O", "O", "O", "O", "Ga", "Ga", "Ga", "Ga", "O", "O", "O", "O", "O", "O", "O", "O", "Ga", "Ga", "Ga", "Ga", "O", "O", "O", "O", "Ga", "Ga", "Ga", "Ga", "O", "O", "O", "O", "As", "As", "As", "As", "Ni", "Ni", "Ni", "Ni", "As", "As", "As", "As", "As", "As", "As", "As", "Ni", "Ni", "Ni", "Ni", "As", "As", "As", "As", "As", "As", "As", "As", "Ni", "Ni", "Ni", "Ni", "As", "As", "As", "As", "As", "As", "As", "As", "Ni", "Ni", "Ni", "Ni"], "cartesian_positions_angstrom": [[-5.763, -7.92, -15.045], [-5.775, -1.812, -15.001], [-2.68, -0.334, -14.986], [-2.752, -6.439, -14.939], [-0.634, -4.835, -13.29], [-0.346, -11.001, -13.261], [-3.614, -3.483, -13.279], [-3.403, -9.632, -13.229], [-5.598, -8.722, -12.773], [-2.527, -11.951, -12.719], [-5.816, -2.548, -12.705], [-2.824, -5.836, -12.63], [-4.812, -0.393, -12.346], [-1.795, -8.039, -12.334], [-5.164, -6.487, -12.311], [-1.99, -1.94, -12.217], [-1.8, -11.976, -10.718], [-5.795, -6.009, -10.671], [-2.873, -5.865, -10.661], [-4.763, -12.137, -10.63], [-4.768, -8.86, -10.284], [-5.937, -2.758, -10.28], [-1.713, -8.888, -10.081], [-2.838, -2.756, -10.064], [-3.261, -9.853, -9.86], [-4.396, -3.71, -9.857], [-0.177, -9.884, -9.825], [-1.328, -3.788, -9.76], [-0.258, -11.795, -9.557], [-1.398, -5.663, -9.509], [-3.18, -11.751, -9.467], [-4.365, -5.621, -9.451], [-0.066, -1.422, -8.886], [-4.531, -7.569, -8.859], [-1.493, -7.536, -8.8], [-3.069, -1.417, -8.78], [-6.019, -5.505, -8.116], [-4.604, -11.63, -8.104], [-1.577, -11.617, -8.081], [-2.996, -5.496, -8.052], [-4.6, -1.256, -7.439], [-6.034, -7.398, -7.435], [-1.556, -1.262, -7.411], [-3.01, -7.396, -7.408], [-4.588, -3.168, -7.093], [-3.012, -9.304, -7.094], [-6.054, -9.299, -7.082], [-1.546, -3.167, -7.067], [-0.028, -4.166, -6.812], [-4.536, -10.295, -6.81], [-1.492, -10.284, -6.781], [-3.067, -4.144, -6.773], [-4.533, -7.046, -6.26], [-3.072, -0.908, -6.249], [-1.487, -7.043, -6.255], [-0.028, -0.913, -6.265], [-4.554, -10.754, -5.028], [-3.044, -4.636, -5.012], [-1.515, -10.764, -5.016], [-0.003, -4.63, -5.03], [-4.557, -7.505, -4.484], [-3.038, -1.377, -4.484], [-1.519, -7.505, -4.484], [0.0, -1.377, -4.484], [-4.557, -2.371, -4.196], [-3.038, -8.498, -4.196], [-1.519, -2.371, -4.196], [0.0, -8.498, -4.196], [-4.557, -4.28, -3.866], [-3.038, -10.408, -3.866], [-1.519, -4.28, -3.866], [0.0, -10.408, -3.866], [-4.557, -6.171, -3.178], [-3.038, -0.043, -3.178], [-1.519, -6.171, -3.178], [0.0, -0.043, -3.178], [-4.557, -10.242, -2.462], [-3.038, -4.115, -2.462], [-1.519, -10.242, -2.462], [0.0, -4.115, -2.462], [-4.557, -12.133, -1.775], [-3.038, -6.005, -1.775], [-1.519, -12.133, -1.775], [0.0, -6.005, -1.775], [-4.557, -1.787, -1.445], [-3.038, -7.915, -1.445], [-1.519, -1.787, -1.445], [0.0, -7.915, -1.445], [-4.557, -8.908, -1.156], [-3.038, -2.78, -1.156], [-1.519, -8.908, -1.156], [0.0, -2.78, -1.156], [-4.557, -5.652, -0.616], [-3.038, -11.78, -0.616], [-1.519, -5.652, -0.616], [0.0, -11.78, -0.616], [-4.557, -9.376, 0.616], [-3.038, -3.248, 0.616], [-1.519, -9.376, 0.616], [0.0, -3.248, 0.616], [-4.557, -6.119, 1.156], [-3.038, -12.247, 1.156], [-1.519, -6.119, 1.156], [0.0, -12.247, 1.156], [-4.557, -0.985, 1.445], [-3.038, -7.113, 1.445], [-1.519, -0.985, 1.445], [0.0, -7.113, 1.445], [-4.557, -2.894, 1.775], [-3.038, -9.022, 1.775], [-1.519, -2.894, 1.775], [0.0, -9.022, 1.775], [-4.557, -4.785, 2.462], [-3.038, -10.913, 2.462], [-1.519, -4.785, 2.462], [0.0, -10.913, 2.462], [-4.557, -8.857, 3.178], [-3.038, -2.729, 3.178], [-1.519, -8.857, 3.178], [0.0, -2.729, 3.178], [-4.557, -10.747, 3.866], [-3.038, -4.619, 3.866], [-1.519, -10.747, 3.866], [0.0, -4.619, 3.866], [-4.557, -0.401, 4.196], [-3.038, -6.529, 4.196], [-1.519, -0.401, 4.196], [0.0, -6.529, 4.196], [-4.557, -7.522, 4.484], [-3.038, -1.394, 4.484], [-1.519, -7.522, 4.484], [0.0, -1.394, 4.484], [-4.551, -4.263, 5.012], [-3.041, -10.402, 5.028], [-1.516, -4.269, 5.03], [-0.004, -10.391, 5.016], [-4.522, -7.992, 6.248], [-3.061, -1.854, 6.259], [-1.49, -7.987, 6.264], [-0.031, -1.856, 6.254], [-4.527, -4.756, 6.772], [-0.025, -10.871, 6.78], [-3.058, -10.861, 6.81], [-1.49, -4.733, 6.811], [-6.048, -5.732, 7.065], [-1.54, -11.856, 7.082], [-3.006, -5.732, 7.092], [-4.583, -11.852, 7.094], [-4.584, -1.503, 7.406], [-6.037, -7.637, 7.41], [-1.559, -1.502, 7.434], [-2.993, -7.644, 7.437], [-4.597, -3.403, 8.05], [-6.015, -9.538, 8.079], [-2.989, -9.526, 8.104], [-1.574, -3.394, 8.115], [-4.523, -7.482, 8.778], [-0.023, -1.363, 8.799], [-3.061, -1.331, 8.858], [-1.449, -7.477, 8.883], [-3.226, -3.279, 9.449], [-4.412, -9.404, 9.466], [-0.117, -3.236, 9.506], [-1.257, -9.36, 9.555], [-0.185, -5.112, 9.757], [-1.339, -11.272, 9.826], [-3.193, -5.189, 9.854], [-4.332, -11.301, 9.858], [-4.752, -6.143, 10.061], [-5.879, -0.012, 10.08], [-1.652, -6.141, 10.277], [-2.824, -0.039, 10.28], [-2.826, -9.018, 10.628], [-4.717, -3.034, 10.658], [-1.794, -2.889, 10.668], [-5.792, -9.177, 10.716], [-5.595, -6.96, 12.213], [-2.422, -2.413, 12.309], [-5.791, -0.862, 12.332], [-2.772, -8.506, 12.343], [-4.759, -3.063, 12.626], [-1.768, -6.351, 12.7], [-5.055, -9.204, 12.717], [-1.987, -0.177, 12.772], [-4.181, -11.521, 13.22], [-3.97, -5.416, 13.273], [-1.16, -10.154, 13.255], [-0.872, -4.064, 13.284], [-4.82, -2.461, 14.934], [-4.891, -8.563, 14.982], [-1.797, -7.086, 14.996], [-1.804, -0.979, 15.042], [-0.976, -3.26, 15.524], [-1.045, -9.371, 15.52], [-4.028, -6.275, 15.524], [-4.038, -0.15, 15.486], [-0.21, -5.528, 16.07], [-0.227, -11.627, 16.037], [-3.232, -4.035, 16.042], [-3.283, -10.152, 16.044], [-3.971, -0.968, 17.756], [-3.98, -7.089, 17.778], [-0.94, -2.45, 17.779], [-0.94, -8.578, 17.774], [-3.188, -3.239, 18.314], [-3.188, -9.366, 18.314], [-0.16, -6.307, 18.336], [-0.139, -0.171, 18.292], [-2.403, -5.509, 18.872], [-2.394, -11.644, 18.851], [-5.435, -4.028, 18.852], [-5.434, -10.155, 18.856], [-0.097, -0.949, 20.56], [-0.075, -7.105, 20.592], [-3.151, -2.443, 20.588], [-3.098, -8.582, 20.585], [-5.408, -3.218, 21.107], [-5.337, -9.361, 21.11], [-2.341, -6.328, 21.14], [-2.355, -0.202, 21.106]]}}, {"contact_face": "(101)", "contact_strains_percent": [5.3, 3.3], "area_angstrom2": 74.5, "formula": "As40Ga64Ni20O96", "electron_barrier_eV": 1.37, "hole_barrier_eV": 2.82, "interface_energy_J_per_m2": 1.46, "k_mesh": [4, 2, 1], "largest_force_eV_per_angstrom": 0.103, "relaxation_settled": true, "thickest_mixed_layer_angstrom": 0.0, "contact_atoms": 60, "contact_atoms_over_3.6_angstrom_from_the_semiconductors": 36, "structure_from_the_learned_potential": {"lattice_angstrom": [[-6.077, 0.0, 0.0], [0.0, -12.256, 0.0], [-3.037, -2.476, 36.6]], "species": ["As", "As", "As", "As", "As", "As", "As", "As", "Ni", "Ni", "Ni", "Ni", "As", "As", "As", "As", "O", "O", "O", "O", "Ga", "Ga", "Ga", "Ga", "O", "O", "O", "O", "Ga", "Ga", "Ga", "Ga", "O", "O", "O", "O", "O", "O", "O", "O", "Ga", "Ga", "Ga", "Ga", "O", "O", "O", "O", "Ga", "Ga", "Ga", "Ga", "O", "O", "O", "O", "O", "O", "O", "O", "Ga", "Ga", "Ga", "Ga", "O", "O", "O", "O", "Ga", "Ga", "Ga", "Ga", "O", "O", "O", "O", "O", "O", "O", "O", "Ga", "Ga", "Ga", "Ga", "O", "O", "O", "O", "Ga", "Ga", "Ga", "Ga", "O", "O", "O", "O", "O", "O", "O", "O", "Ga", "Ga", "Ga", "Ga", "O", "O", "O", "O", "Ga", "Ga", "Ga", "Ga", "O", "O", "O", "O", "O", "O", "O", "O", "Ga", "Ga", "Ga", "Ga", "O", "O", "O", "O", "Ga", "Ga", "Ga", "Ga", "O", "O", "O", "O", "O", "O", "O", "O", "Ga", "Ga", "Ga", "Ga", "O", "O", "O", "O", "Ga", "Ga", "Ga", "Ga", "O", "O", "O", "O", "O", "O", "O", "O", "Ga", "Ga", "Ga", "Ga", "O", "O", "O", "O", "Ga", "Ga", "Ga", "Ga", "O", "O", "O", "O", "As", "As", "As", "As", "Ni", "Ni", "Ni", "Ni", "As", "As", "As", "As", "As", "As", "As", "As", "Ni", "Ni", "Ni", "Ni", "As", "As", "As", "As", "As", "As", "As", "As", "Ni", "Ni", "Ni", "Ni", "As", "As", "As", "As", "As", "As", "As", "As", "Ni", "Ni", "Ni", "Ni"], "cartesian_positions_angstrom": [[-2.872, -3.081, -15.012], [-2.83, -9.236, -15.014], [-4.378, -6.133, -14.955], [-4.273, -12.231, -14.926], [-1.109, -0.892, -13.318], [-1.266, -6.927, -13.266], [-5.944, -3.861, -13.271], [-5.783, -9.943, -13.234], [-2.159, -3.064, -12.736], [-1.989, -9.107, -12.738], [-5.158, -6.081, -12.694], [-4.814, -12.142, -12.641], [-2.942, -5.301, -12.365], [-2.489, -11.403, -12.347], [-4.228, -8.291, -12.329], [-4.384, -2.148, -12.219], [-5.79, -6.005, -10.753], [-1.835, -12.007, -10.736], [-4.764, -12.019, -10.673], [-2.833, -5.903, -10.665], [-1.651, -8.888, -10.314], [-2.862, -2.772, -10.144], [-5.774, -2.724, -10.146], [-4.654, -8.898, -10.045], [-1.272, -3.709, -10.05], [-0.133, -9.851, -9.852], [-3.13, -9.871, -9.7], [-4.342, -3.801, -9.693], [-1.244, -5.7, -9.606], [-0.144, -11.749, -9.526], [-4.428, -5.686, -9.455], [-3.247, -11.772, -9.45], [-1.481, -7.555, -8.947], [-0.029, -1.408, -8.875], [-3.048, -1.425, -8.863], [-4.527, -7.553, -8.775], [-1.541, -11.643, -8.121], [-6.045, -5.5, -8.115], [-2.982, -5.527, -8.095], [-4.609, -11.641, -8.051], [-1.55, -1.274, -7.426], [-2.995, -7.393, -7.418], [-6.045, -7.402, -7.405], [-4.593, -1.27, -7.386], [-1.55, -3.194, -7.182], [-6.053, -9.31, -7.113], [-4.585, -3.171, -7.078], [-3.01, -9.294, -7.054], [-3.066, -4.186, -6.807], [-1.496, -10.302, -6.805], [-0.032, -4.164, -6.797], [-4.531, -10.282, -6.768], [-4.534, -7.028, -6.255], [-3.056, -0.919, -6.271], [-1.485, -7.047, -6.274], [-0.038, -0.929, -6.268], [-4.556, -10.788, -5.019], [-3.038, -4.638, -5.035], [-1.513, -10.781, -5.036], [-0.01, -4.641, -5.036], [-4.557, -7.505, -4.484], [-3.038, -1.377, -4.484], [-1.519, -7.505, -4.484], [0.0, -1.377, -4.484], [-4.557, -2.371, -4.196], [-3.038, -8.498, -4.196], [-1.519, -2.371, -4.196], [0.0, -8.498, -4.196], [-4.557, -4.28, -3.866], [-3.038, -10.408, -3.866], [-1.519, -4.28, -3.866], [0.0, -10.408, -3.866], [-4.557, -6.171, -3.178], [-3.038, -0.043, -3.178], [-1.519, -6.171, -3.178], [0.0, -0.043, -3.178], [-4.557, -10.242, -2.462], [-3.038, -4.115, -2.462], [-1.519, -10.242, -2.462], [0.0, -4.115, -2.462], [-4.557, -12.133, -1.775], [-3.038, -6.005, -1.775], [-1.519, -12.133, -1.775], [0.0, -6.005, -1.775], [-4.557, -1.787, -1.445], [-3.038, -7.915, -1.445], [-1.519, -1.787, -1.445], [0.0, -7.915, -1.445], [-4.557, -8.908, -1.156], [-3.038, -2.78, -1.156], [-1.519, -8.908, -1.156], [0.0, -2.78, -1.156], [-4.557, -5.652, -0.616], [-3.038, -11.78, -0.616], [-1.519, -5.652, -0.616], [0.0, -11.78, -0.616], [-4.557, -9.376, 0.616], [-3.038, -3.248, 0.616], [-1.519, -9.376, 0.616], [0.0, -3.248, 0.616], [-4.557, -6.119, 1.156], [-3.038, -12.247, 1.156], [-1.519, -6.119, 1.156], [0.0, -12.247, 1.156], [-4.557, -0.985, 1.445], [-3.038, -7.113, 1.445], [-1.519, -0.985, 1.445], [0.0, -7.113, 1.445], [-4.557, -2.894, 1.775], [-3.038, -9.022, 1.775], [-1.519, -2.894, 1.775], [0.0, -9.022, 1.775], [-4.557, -4.785, 2.462], [-3.038, -10.913, 2.462], [-1.519, -4.785, 2.462], [0.0, -10.913, 2.462], [-4.557, -8.857, 3.178], [-3.038, -2.729, 3.178], [-1.519, -8.857, 3.178], [0.0, -2.729, 3.178], [-4.557, -10.747, 3.866], [-3.038, -4.619, 3.866], [-1.519, -10.747, 3.866], [0.0, -4.619, 3.866], [-4.557, -0.401, 4.196], [-3.038, -6.529, 4.196], [-1.519, -0.401, 4.196], [0.0, -6.529, 4.196], [-4.557, -7.522, 4.484], [-3.038, -1.394, 4.484], [-1.519, -7.522, 4.484], [0.0, -1.394, 4.484], [-4.555, -4.239, 5.02], [-3.038, -10.389, 5.035], [-1.512, -4.246, 5.037], [-0.01, -10.385, 5.036], [-4.533, -7.998, 6.255], [-3.055, -1.851, 6.271], [-1.484, -7.979, 6.275], [-0.038, -1.842, 6.268], [-4.529, -4.745, 6.769], [-0.029, -10.864, 6.797], [-1.494, -4.727, 6.806], [-3.063, -10.841, 6.808], [-3.01, -5.734, 7.056], [-4.583, -11.856, 7.078], [-6.051, -5.718, 7.114], [-1.548, -11.834, 7.18], [-4.593, -1.502, 7.387], [-6.044, -7.626, 7.404], [-1.549, -1.498, 7.426], [-2.995, -7.635, 7.418], [-4.608, -3.386, 8.053], [-2.981, -9.5, 8.095], [-6.046, -9.527, 8.113], [-1.543, -3.385, 8.12], [-4.527, -7.474, 8.774], [-3.047, -1.346, 8.864], [-0.029, -1.363, 8.875], [-1.484, -7.472, 8.948], [-3.246, -3.255, 9.451], [-4.429, -9.343, 9.454], [-0.144, -3.278, 9.525], [-1.245, -9.328, 9.605], [-4.344, -11.227, 9.694], [-3.132, -5.158, 9.699], [-0.135, -5.175, 9.855], [-1.272, -11.316, 10.046], [-4.657, -6.129, 10.044], [-5.777, -0.047, 10.149], [-2.861, 0.004, 10.142], [-1.654, -6.139, 10.311], [-2.834, -9.125, 10.664], [-4.763, -3.005, 10.671], [-1.834, -3.023, 10.739], [-5.79, -9.019, 10.751], [-4.381, -0.626, 12.216], [-4.229, -6.737, 12.324], [-2.489, -3.622, 12.348], [-2.945, -9.725, 12.364], [-4.813, -2.887, 12.64], [-5.16, -8.946, 12.694], [-1.988, -5.918, 12.734], [-2.163, -11.96, 12.733], [-5.783, -5.084, 13.232], [-5.947, -11.166, 13.266], [-1.266, -8.1, 13.266], [-1.108, -1.877, 13.316], [-4.272, -2.795, 14.924], [-4.379, -8.894, 14.952], [-2.83, -5.792, 15.01], [-2.874, -11.945, 15.011], [-5.088, -5.014, 15.526], [-5.129, -11.144, 15.512], [-2.03, -1.934, 15.514], [-2.089, -8.06, 15.5], [-1.247, -4.2, 16.062], [-1.297, -10.329, 16.047], [-5.862, -1.161, 16.011], [-5.918, -7.26, 16.043], [-4.302, -4.955, 17.773], [-4.325, -11.088, 17.763], [-2.84, -1.888, 17.755], [-2.869, -8.016, 17.759], [-5.116, -7.224, 18.292], [-5.091, -1.103, 18.281], [-2.052, -4.14, 18.318], [-2.077, -10.275, 18.308], [-1.285, -6.412, 18.834], [-1.262, -0.29, 18.824], [-5.878, -3.356, 18.843], [-5.907, -9.484, 18.84], [-4.333, -7.173, 20.552], [-4.285, -1.048, 20.535], [-2.822, -4.086, 20.587], [-2.879, -10.242, 20.556], [-5.126, -9.442, 21.1], [-5.067, -3.31, 21.084], [-2.087, -6.358, 21.086], [-2.048, -0.232, 21.072]]}, "structure_relaxed_in_r2scan": {"lattice_angstrom": [[-6.077, 0.0, 0.0], [0.0, -12.256, 0.0], [-3.015, -2.281, 36.642]], "species": ["As", "As", "As", "As", "As", "As", "As", "As", "Ni", "Ni", "Ni", "Ni", "As", "As", "As", "As", "O", "O", "O", "O", "Ga", "Ga", "Ga", "Ga", "O", "O", "O", "O", "Ga", "Ga", "Ga", "Ga", "O", "O", "O", "O", "O", "O", "O", "O", "Ga", "Ga", "Ga", "Ga", "O", "O", "O", "O", "Ga", "Ga", "Ga", "Ga", "O", "O", "O", "O", "O", "O", "O", "O", "Ga", "Ga", "Ga", "Ga", "O", "O", "O", "O", "Ga", "Ga", "Ga", "Ga", "O", "O", "O", "O", "O", "O", "O", "O", "Ga", "Ga", "Ga", "Ga", "O", "O", "O", "O", "Ga", "Ga", "Ga", "Ga", "O", "O", "O", "O", "O", "O", "O", "O", "Ga", "Ga", "Ga", "Ga", "O", "O", "O", "O", "Ga", "Ga", "Ga", "Ga", "O", "O", "O", "O", "O", "O", "O", "O", "Ga", "Ga", "Ga", "Ga", "O", "O", "O", "O", "Ga", "Ga", "Ga", "Ga", "O", "O", "O", "O", "O", "O", "O", "O", "Ga", "Ga", "Ga", "Ga", "O", "O", "O", "O", "Ga", "Ga", "Ga", "Ga", "O", "O", "O", "O", "O", "O", "O", "O", "Ga", "Ga", "Ga", "Ga", "O", "O", "O", "O", "Ga", "Ga", "Ga", "Ga", "O", "O", "O", "O", "As", "As", "As", "As", "Ni", "Ni", "Ni", "Ni", "As", "As", "As", "As", "As", "As", "As", "As", "Ni", "Ni", "Ni", "Ni", "As", "As", "As", "As", "As", "As", "As", "As", "Ni", "Ni", "Ni", "Ni", "As", "As", "As", "As", "As", "As", "As", "As", "Ni", "Ni", "Ni", "Ni"], "cartesian_positions_angstrom": [[-2.933, -3.115, -15.032], [-2.858, -9.269, -15.028], [-4.426, -6.161, -14.967], [-4.3, -12.268, -14.936], [-1.131, -0.883, -13.324], [-1.317, -6.897, -13.273], [-6.008, -3.833, -13.282], [-5.803, -9.931, -13.247], [-2.241, -3.009, -12.743], [-1.997, -9.093, -12.752], [-5.199, -6.067, -12.698], [-4.813, -12.13, -12.634], [-2.965, -5.276, -12.354], [-2.464, -11.385, -12.334], [-4.259, -8.276, -12.342], [-4.465, -2.151, -12.227], [-5.787, -5.996, -10.731], [-1.825, -11.98, -10.724], [-4.752, -12.008, -10.663], [-2.837, -5.878, -10.658], [-1.656, -8.877, -10.306], [-2.818, -2.776, -10.186], [-5.773, -2.724, -10.136], [-4.66, -8.888, -10.056], [-1.245, -3.727, -9.91], [-0.137, -9.844, -9.835], [-3.137, -9.863, -9.698], [-4.318, -3.781, -9.694], [-1.234, -5.68, -9.6], [-0.141, -11.739, -9.528], [-4.42, -5.662, -9.449], [-3.241, -11.768, -9.44], [-1.481, -7.538, -8.923], [-0.023, -1.394, -8.85], [-3.035, -1.426, -8.86], [-4.514, -7.547, -8.768], [-1.544, -11.631, -8.111], [-6.028, -5.5, -8.092], [-2.981, -5.517, -8.075], [-4.603, -11.628, -8.045], [-1.546, -1.265, -7.437], [-2.989, -7.379, -7.426], [-6.038, -7.391, -7.413], [-4.591, -1.26, -7.398], [-1.547, -3.174, -7.12], [-6.049, -9.297, -7.091], [-4.586, -3.158, -7.06], [-3.005, -9.282, -7.041], [-3.066, -4.169, -6.808], [-1.492, -10.29, -6.808], [-0.03, -4.156, -6.797], [-4.526, -10.268, -6.772], [-4.529, -7.033, -6.244], [-3.055, -0.916, -6.263], [-1.479, -7.05, -6.265], [-0.034, -0.921, -6.258], [-4.554, -10.768, -5.013], [-3.04, -4.624, -5.025], [-1.513, -10.763, -5.028], [-0.007, -4.63, -5.025], [-4.557, -7.505, -4.484], [-3.038, -1.377, -4.484], [-1.519, -7.505, -4.484], [0.0, -1.377, -4.484], [-4.557, -2.371, -4.196], [-3.038, -8.498, -4.196], [-1.519, -2.371, -4.196], [0.0, -8.498, -4.196], [-4.557, -4.28, -3.866], [-3.038, -10.408, -3.866], [-1.519, -4.28, -3.866], [0.0, -10.408, -3.866], [-4.557, -6.171, -3.178], [-3.038, -0.043, -3.178], [-1.519, -6.171, -3.178], [0.0, -0.043, -3.178], [-4.557, -10.242, -2.462], [-3.038, -4.115, -2.462], [-1.519, -10.242, -2.462], [0.0, -4.115, -2.462], [-4.557, -12.133, -1.775], [-3.038, -6.005, -1.775], [-1.519, -12.133, -1.775], [0.0, -6.005, -1.775], [-4.557, -1.787, -1.445], [-3.038, -7.915, -1.445], [-1.519, -1.787, -1.445], [0.0, -7.915, -1.445], [-4.557, -8.908, -1.156], [-3.038, -2.78, -1.156], [-1.519, -8.908, -1.156], [0.0, -2.78, -1.156], [-4.557, -5.652, -0.616], [-3.038, -11.78, -0.616], [-1.519, -5.652, -0.616], [0.0, -11.78, -0.616], [-4.557, -9.376, 0.616], [-3.038, -3.248, 0.616], [-1.519, -9.376, 0.616], [0.0, -3.248, 0.616], [-4.557, -6.119, 1.156], [-3.038, -12.247, 1.156], [-1.519, -6.119, 1.156], [0.0, -12.247, 1.156], [-4.557, -0.985, 1.445], [-3.038, -7.113, 1.445], [-1.519, -0.985, 1.445], [0.0, -7.113, 1.445], [-4.557, -2.894, 1.775], [-3.038, -9.022, 1.775], [-1.519, -2.894, 1.775], [0.0, -9.022, 1.775], [-4.557, -4.785, 2.462], [-3.038, -10.913, 2.462], [-1.519, -4.785, 2.462], [0.0, -10.913, 2.462], [-4.557, -8.857, 3.178], [-3.038, -2.729, 3.178], [-1.519, -8.857, 3.178], [0.0, -2.729, 3.178], [-4.557, -10.747, 3.866], [-3.038, -4.619, 3.866], [-1.519, -10.747, 3.866], [0.0, -4.619, 3.866], [-4.557, -0.401, 4.196], [-3.038, -6.529, 4.196], [-1.519, -0.401, 4.196], [0.0, -6.529, 4.196], [-4.557, -7.522, 4.484], [-3.038, -1.394, 4.484], [-1.519, -7.522, 4.484], [0.0, -1.394, 4.484], [-4.554, -4.262, 5.013], [-3.039, -10.407, 5.025], [-1.512, -4.267, 5.028], [-0.007, -10.401, 5.025], [-4.528, -8.002, 6.242], [-3.053, -1.862, 6.261], [-1.478, -7.985, 6.263], [-0.032, -1.858, 6.256], [-4.524, -4.77, 6.77], [-0.027, -10.881, 6.796], [-1.49, -4.748, 6.806], [-3.063, -10.869, 6.806], [-3.003, -5.756, 7.039], [-4.584, -11.879, 7.059], [-6.047, -5.74, 7.088], [-1.544, -11.862, 7.119], [-4.588, -1.522, 7.397], [-6.036, -7.647, 7.413], [-1.543, -1.517, 7.436], [-2.988, -7.659, 7.424], [-4.599, -3.41, 8.043], [-2.977, -9.521, 8.073], [-6.023, -9.538, 8.091], [-1.54, -3.407, 8.109], [-4.511, -7.493, 8.766], [-3.03, -1.359, 8.858], [-0.018, -1.39, 8.849], [-1.477, -7.504, 8.921], [-3.235, -3.274, 9.437], [-4.413, -9.378, 9.448], [-0.135, -3.303, 9.525], [-1.226, -9.361, 9.599], [-4.312, -11.261, 9.694], [-3.131, -5.179, 9.696], [-0.13, -5.198, 9.832], [-1.238, -11.316, 9.912], [-4.653, -6.153, 10.056], [-5.766, -0.063, 10.138], [-2.811, -0.01, 10.182], [-1.649, -6.165, 10.304], [-2.828, -9.168, 10.656], [-4.746, -3.038, 10.66], [-1.818, -3.066, 10.721], [-5.779, -9.049, 10.732], [-4.448, -0.65, 12.222], [-4.246, -6.78, 12.337], [-2.451, -3.67, 12.33], [-2.95, -9.778, 12.351], [-4.799, -2.929, 12.631], [-5.185, -8.993, 12.697], [-1.983, -5.963, 12.747], [-2.224, -12.047, 12.739], [-5.788, -5.129, 13.247], [-5.99, -11.226, 13.282], [-1.303, -8.161, 13.274], [-1.116, -1.921, 13.323], [-4.282, -2.82, 14.934], [-4.409, -8.927, 14.966], [-2.84, -5.819, 15.024], [-2.915, -11.974, 15.029], [-5.105, -5.042, 15.561], [-5.169, -11.168, 15.563], [-2.037, -1.967, 15.537], [-2.109, -8.099, 15.516], [-1.258, -4.233, 16.088], [-1.336, -10.376, 16.071], [-5.868, -1.194, 16.024], [-5.942, -7.287, 16.041], [-4.318, -4.9, 17.804], [-4.35, -11.028, 17.799], [-2.863, -1.837, 17.768], [-2.894, -7.974, 17.77], [-5.135, -7.168, 18.298], [-5.105, -1.052, 18.305], [-2.067, -4.086, 18.341], [-2.096, -10.226, 18.35], [-1.313, -6.367, 18.842], [-1.28, -0.239, 18.837], [-5.9, -3.303, 18.874], [-5.93, -9.42, 18.873], [-4.368, -6.998, 20.572], [-4.29, -0.885, 20.554], [-2.826, -3.923, 20.62], [-2.899, -10.086, 20.604], [-5.142, -9.273, 21.127], [-5.072, -3.148, 21.105], [-2.126, -6.202, 21.079], [-2.061, -0.073, 21.081]]}}, {"contact_face": "(101)", "contact_strains_percent": [5.3, 3.3], "area_angstrom2": 74.5, "formula": "As40Ga64Ni21O96", "electron_barrier_eV": 1.4, "hole_barrier_eV": 2.79, "interface_energy_J_per_m2": 1.52, "k_mesh": [4, 2, 1], "largest_force_eV_per_angstrom": 0.075, "relaxation_settled": true, "thickest_mixed_layer_angstrom": 0.0, "contact_atoms": 61, "contact_atoms_over_3.6_angstrom_from_the_semiconductors": 36, "structure_from_the_learned_potential": {"lattice_angstrom": [[-6.077, 0.0, 0.0], [0.0, -12.256, 0.0], [-0.535, -5.189, 36.769]], "species": ["As", "As", "As", "As", "As", "As", "As", "As", "Ni", "Ni", "Ni", "Ni", "As", "As", "As", "As", "O", "O", "O", "O", "Ga", "Ga", "Ga", "Ga", "O", "O", "O", "Ga", "Ga", "O", "Ga", "Ga", "O", "O", "O", "O", "O", "O", "O", "O", "Ga", "Ga", "Ga", "Ga", "O", "O", "O", "O", "Ga", "Ga", "Ga", "Ga", "O", "O", "O", "O", "O", "O", "O", "O", "Ga", "Ga", "Ga", "Ga", "O", "O", "O", "O", "Ga", "Ga", "Ga", "Ga", "O", "O", "O", "O", "O", "O", "O", "O", "Ga", "Ga", "Ga", "Ga", "O", "O", "O", "O", "Ga", "Ga", "Ga", "Ga", "O", "O", "O", "O", "O", "O", "O", "O", "Ga", "Ga", "Ga", "Ga", "O", "O", "O", "O", "Ga", "Ga", "Ga", "Ga", "O", "O", "O", "O", "O", "O", "O", "O", "Ga", "Ga", "Ga", "Ga", "O", "O", "O", "O", "Ga", "Ga", "Ga", "Ga", "O", "O", "O", "O", "O", "O", "O", "O", "Ga", "Ga", "Ga", "Ga", "O", "O", "O", "O", "Ga", "Ga", "Ga", "Ga", "O", "O", "O", "O", "O", "O", "O", "O", "Ga", "Ga", "Ga", "Ga", "O", "O", "O", "O", "Ga", "Ga", "Ga", "Ga", "O", "O", "O", "O", "Ni", "As", "As", "As", "As", "Ni", "Ni", "Ni", "Ni", "As", "As", "As", "As", "As", "As", "As", "As", "Ni", "Ni", "Ni", "Ni", "As", "As", "As", "As", "As", "As", "As", "As", "Ni", "Ni", "Ni", "Ni", "As", "As", "As", "As", "As", "As", "As", "As", "Ni", "Ni", "Ni", "Ni"], "cartesian_positions_angstrom": [[-6.008, -2.098, -15.025], [-5.946, -8.199, -15.045], [-1.426, -5.171, -14.94], [-1.314, -11.305, -14.909], [-4.18, -10.467, -13.26], [-2.967, -1.295, -13.295], [-2.927, -7.508, -13.311], [-4.431, -4.401, -13.228], [-5.322, -2.22, -12.746], [-5.128, -8.293, -12.761], [-2.206, -5.316, -12.67], [-1.856, -11.392, -12.619], [-6.024, -6.129, -12.381], [-5.649, -12.224, -12.359], [-1.239, -9.054, -12.376], [-1.545, -2.96, -12.276], [-2.756, -5.84, -10.761], [-4.881, -12.109, -10.721], [-1.722, -11.974, -10.711], [-5.902, -5.919, -10.619], [-4.707, -8.818, -10.357], [-5.871, -2.738, -10.176], [-2.736, -2.812, -10.082], [-1.64, -8.954, -10.02], [-4.333, -3.728, -9.932], [-3.237, -9.862, -9.876], [-0.056, -9.861, -9.71], [-4.294, -5.667, -9.577], [-3.178, -11.767, -9.539], [-1.231, -3.759, -9.553], [-0.199, -11.753, -9.443], [-1.393, -5.654, -9.436], [-4.492, -7.532, -8.938], [-3.045, -1.414, -8.888], [-0.018, -1.41, -8.855], [-1.504, -7.556, -8.818], [-4.577, -11.647, -8.133], [-2.991, -5.496, -8.089], [-6.012, -5.544, -8.072], [-1.576, -11.625, -8.064], [-4.592, -1.269, -7.424], [-6.032, -7.396, -7.416], [-3.012, -7.404, -7.416], [-1.548, -1.269, -7.395], [-4.589, -3.182, -7.148], [-3.013, -9.314, -7.129], [-6.05, -9.298, -7.07], [-1.552, -3.154, -7.009], [-4.532, -10.303, -6.816], [-0.032, -4.181, -6.807], [-3.072, -4.159, -6.777], [-1.495, -10.282, -6.764], [-4.52, -7.059, -6.273], [-3.074, -0.916, -6.271], [-1.497, -7.05, -6.264], [-0.017, -0.897, -6.266], [-4.551, -10.771, -5.041], [-3.05, -4.657, -5.023], [-1.517, -10.784, -5.017], [0.0, -4.643, -5.032], [-4.557, -7.505, -4.484], [-3.038, -1.377, -4.484], [-1.519, -7.505, -4.484], [0.0, -1.377, -4.484], [-4.557, -2.371, -4.196], [-3.038, -8.498, -4.196], [-1.519, -2.371, -4.196], [0.0, -8.498, -4.196], [-4.557, -4.28, -3.866], [-3.038, -10.408, -3.866], [-1.519, -4.28, -3.866], [0.0, -10.408, -3.866], [-4.557, -6.171, -3.178], [-3.038, -0.043, -3.178], [-1.519, -6.171, -3.178], [0.0, -0.043, -3.178], [-4.557, -10.242, -2.462], [-3.038, -4.115, -2.462], [-1.519, -10.242, -2.462], [0.0, -4.115, -2.462], [-4.557, -12.133, -1.775], [-3.038, -6.005, -1.775], [-1.519, -12.133, -1.775], [0.0, -6.005, -1.775], [-4.557, -1.787, -1.445], [-3.038, -7.915, -1.445], [-1.519, -1.787, -1.445], [0.0, -7.915, -1.445], [-4.557, -8.908, -1.156], [-3.038, -2.78, -1.156], [-1.519, -8.908, -1.156], [0.0, -2.78, -1.156], [-4.557, -5.652, -0.616], [-3.038, -11.78, -0.616], [-1.519, -5.652, -0.616], [0.0, -11.78, -0.616], [-4.557, -9.376, 0.616], [-3.038, -3.248, 0.616], [-1.519, -9.376, 0.616], [0.0, -3.248, 0.616], [-4.557, -6.119, 1.156], [-3.038, -12.247, 1.156], [-1.519, -6.119, 1.156], [0.0, -12.247, 1.156], [-4.557, -0.985, 1.445], [-3.038, -7.113, 1.445], [-1.519, -0.985, 1.445], [0.0, -7.113, 1.445], [-4.557, -2.894, 1.775], [-3.038, -9.022, 1.775], [-1.519, -2.894, 1.775], [0.0, -9.022, 1.775], [-4.557, -4.785, 2.462], [-3.038, -10.913, 2.462], [-1.519, -4.785, 2.462], [0.0, -10.913, 2.462], [-4.557, -8.857, 3.178], [-3.038, -2.729, 3.178], [-1.519, -8.857, 3.178], [0.0, -2.729, 3.178], [-4.557, -10.747, 3.866], [-3.038, -4.619, 3.866], [-1.519, -10.747, 3.866], [0.0, -4.619, 3.866], [-4.557, -0.401, 4.196], [-3.038, -6.529, 4.196], [-1.519, -0.401, 4.196], [0.0, -6.529, 4.196], [-4.557, -7.522, 4.484], [-3.038, -1.394, 4.484], [-1.519, -7.522, 4.484], [0.0, -1.394, 4.484], [-4.557, -4.259, 5.029], [-3.034, -10.364, 5.032], [-1.517, -4.271, 5.024], [-0.005, -10.349, 5.016], [-4.552, -7.971, 6.284], [-3.051, -1.865, 6.256], [-1.513, -7.95, 6.295], [0.001, -1.853, 6.258], [-1.512, -4.773, 6.774], [-4.551, -4.75, 6.779], [-0.01, -10.832, 6.771], [-3.042, -10.819, 6.81], [-4.566, -11.821, 7.029], [-1.523, -11.82, 7.098], [-3.037, -5.731, 7.132], [-6.065, -5.725, 7.145], [-1.527, -1.471, 7.385], [-4.555, -1.456, 7.401], [0.002, -7.628, 7.446], [-3.029, -7.635, 7.465], [-1.517, -3.394, 8.015], [-4.583, -3.424, 8.102], [-0.007, -9.521, 8.116], [-3.021, -9.496, 8.134], [-6.045, -1.337, 8.785], [-3.038, -1.323, 8.796], [-4.596, -7.472, 8.879], [-1.528, -7.487, 8.989], [-3.008, -3.254, 9.35], [-0.04, -3.258, 9.428], [-4.578, -9.408, 9.488], [-1.437, -9.385, 9.592], [-4.413, -11.308, 9.682], [-3.108, -5.126, 9.867], [-1.477, -11.32, 9.892], [-0.184, -5.136, 9.928], [-5.97, 0.016, 10.052], [-4.686, -6.079, 10.1], [-2.969, -0.097, 10.269], [-1.682, -6.201, 10.416], [-1.53, -2.782, 10.479], [-4.509, -2.853, 10.587], [-3.062, -9.103, 10.684], [-6.0, -9.234, 10.785], [-1.761, -2.949, 12.273], [-3.997, -2.728, 12.3], [-5.175, -12.186, 12.357], [-3.381, -9.01, 12.437], [-4.723, -6.025, 12.535], [-2.988, -0.661, 12.731], [-5.675, -9.825, 12.704], [-2.514, -6.851, 12.907], [-5.689, -3.918, 13.206], [-1.883, -10.783, 13.274], [-0.325, -7.649, 13.356], [-1.753, -4.75, 13.561], [-0.588, -1.542, 13.535], [-4.968, -10.015, 14.993], [-3.509, -0.863, 15.112], [-3.431, -7.011, 15.177], [-4.872, -3.942, 15.331], [-5.747, -1.694, 15.711], [-5.7, -7.802, 15.664], [-2.692, -10.86, 15.554], [-2.666, -4.763, 15.762], [-0.449, -11.639, 16.127], [-0.414, -5.575, 16.27], [-1.934, -2.471, 16.249], [-1.869, -8.632, 16.196], [-4.936, -1.75, 17.943], [-4.929, -7.878, 17.93], [-3.474, -10.928, 17.832], [-3.468, -4.817, 18.005], [-5.727, -11.722, 18.39], [-5.717, -5.621, 18.51], [-2.684, -8.693, 18.46], [-2.681, -2.546, 18.499], [-0.441, -9.479, 19.005], [-0.427, -3.351, 19.043], [-1.898, -0.261, 18.945], [-1.878, -6.442, 19.018], [-4.931, -11.782, 20.65], [-4.932, -5.666, 20.746], [-3.503, -8.729, 20.724], [-3.433, -2.61, 20.766], [-5.753, -9.54, 21.279], [-5.672, -3.394, 21.289], [-2.701, -6.47, 21.245], [-2.686, -0.336, 21.198]]}, "structure_relaxed_in_r2scan": {"lattice_angstrom": [[-6.077, 0.0, 0.0], [0.0, -12.256, 0.0], [-0.519, -5.281, 36.824]], "species": ["As", "As", "As", "As", "As", "As", "As", "As", "Ni", "Ni", "Ni", "Ni", "As", "As", "As", "As", "O", "O", "O", "O", "Ga", "Ga", "Ga", "Ga", "O", "O", "O", "Ga", "Ga", "O", "Ga", "Ga", "O", "O", "O", "O", "O", "O", "O", "O", "Ga", "Ga", "Ga", "Ga", "O", "O", "O", "O", "Ga", "Ga", "Ga", "Ga", "O", "O", "O", "O", "O", "O", "O", "O", "Ga", "Ga", "Ga", "Ga", "O", "O", "O", "O", "Ga", "Ga", "Ga", "Ga", "O", "O", "O", "O", "O", "O", "O", "O", "Ga", "Ga", "Ga", "Ga", "O", "O", "O", "O", "Ga", "Ga", "Ga", "Ga", "O", "O", "O", "O", "O", "O", "O", "O", "Ga", "Ga", "Ga", "Ga", "O", "O", "O", "O", "Ga", "Ga", "Ga", "Ga", "O", "O", "O", "O", "O", "O", "O", "O", "Ga", "Ga", "Ga", "Ga", "O", "O", "O", "O", "Ga", "Ga", "Ga", "Ga", "O", "O", "O", "O", "O", "O", "O", "O", "Ga", "Ga", "Ga", "Ga", "O", "O", "O", "O", "Ga", "Ga", "Ga", "Ga", "O", "O", "O", "O", "O", "O", "O", "O", "Ga", "Ga", "Ga", "Ga", "O", "O", "O", "O", "Ga", "Ga", "Ga", "Ga", "O", "O", "O", "O", "Ni", "As", "As", "As", "As", "Ni", "Ni", "Ni", "Ni", "As", "As", "As", "As", "As", "As", "As", "As", "Ni", "Ni", "Ni", "Ni", "As", "As", "As", "As", "As", "As", "As", "As", "Ni", "Ni", "Ni", "Ni", "As", "As", "As", "As", "As", "As", "As", "As", "Ni", "Ni", "Ni", "Ni"], "cartesian_positions_angstrom": [[-6.05, -2.1, -15.021], [-5.938, -8.202, -15.083], [-1.439, -5.176, -14.949], [-1.333, -11.315, -14.939], [-4.174, -10.508, -13.291], [-3.0, -1.337, -13.302], [-2.926, -7.527, -13.327], [-4.449, -4.426, -13.235], [-5.352, -2.253, -12.734], [-5.123, -8.322, -12.782], [-2.223, -5.332, -12.672], [-1.84, -11.416, -12.632], [-6.013, -6.155, -12.368], [-5.623, -12.253, -12.351], [-1.26, -9.061, -12.385], [-1.576, -2.981, -12.282], [-2.755, -5.829, -10.74], [-4.879, -12.08, -10.712], [-1.71, -11.96, -10.696], [-5.91, -5.921, -10.611], [-4.706, -8.818, -10.342], [-5.862, -2.722, -10.197], [-2.751, -2.81, -10.093], [-1.645, -8.945, -10.024], [-4.339, -3.732, -9.876], [-3.235, -9.858, -9.856], [-0.064, -9.848, -9.697], [-4.292, -5.656, -9.575], [-3.179, -11.761, -9.542], [-1.231, -3.741, -9.559], [-0.198, -11.739, -9.434], [-1.39, -5.633, -9.429], [-4.492, -7.52, -8.914], [-3.048, -1.407, -8.874], [-0.019, -1.399, -8.839], [-1.499, -7.548, -8.806], [-4.578, -11.634, -8.122], [-2.985, -5.488, -8.075], [-6.017, -5.53, -8.061], [-1.575, -11.613, -8.053], [-4.59, -1.257, -7.432], [-6.028, -7.383, -7.424], [-3.008, -7.39, -7.419], [-1.547, -1.257, -7.406], [-4.588, -3.165, -7.11], [-3.011, -9.298, -7.104], [-6.047, -9.284, -7.051], [-1.553, -3.143, -7.003], [-4.529, -10.29, -6.818], [-0.032, -4.163, -6.809], [-3.071, -4.146, -6.779], [-1.492, -10.268, -6.766], [-4.52, -7.057, -6.264], [-3.072, -0.915, -6.263], [-1.493, -7.05, -6.254], [-0.018, -0.898, -6.257], [-4.551, -10.756, -5.034], [-3.048, -4.64, -5.016], [-1.517, -10.767, -5.011], [-0.001, -4.628, -5.026], [-4.557, -7.505, -4.484], [-3.038, -1.377, -4.484], [-1.519, -7.505, -4.484], [0.0, -1.377, -4.484], [-4.557, -2.371, -4.196], [-3.038, -8.498, -4.196], [-1.519, -2.371, -4.196], [0.0, -8.498, -4.196], [-4.557, -4.28, -3.866], [-3.038, -10.408, -3.866], [-1.519, -4.28, -3.866], [0.0, -10.408, -3.866], [-4.557, -6.171, -3.178], [-3.038, -0.043, -3.178], [-1.519, -6.171, -3.178], [0.0, -0.043, -3.178], [-4.557, -10.242, -2.462], [-3.038, -4.115, -2.462], [-1.519, -10.242, -2.462], [0.0, -4.115, -2.462], [-4.557, -12.133, -1.775], [-3.038, -6.005, -1.775], [-1.519, -12.133, -1.775], [0.0, -6.005, -1.775], [-4.557, -1.787, -1.445], [-3.038, -7.915, -1.445], [-1.519, -1.787, -1.445], [0.0, -7.915, -1.445], [-4.557, -8.908, -1.156], [-3.038, -2.78, -1.156], [-1.519, -8.908, -1.156], [0.0, -2.78, -1.156], [-4.557, -5.652, -0.616], [-3.038, -11.78, -0.616], [-1.519, -5.652, -0.616], [0.0, -11.78, -0.616], [-4.557, -9.376, 0.616], [-3.038, -3.248, 0.616], [-1.519, -9.376, 0.616], [0.0, -3.248, 0.616], [-4.557, -6.119, 1.156], [-3.038, -12.247, 1.156], [-1.519, -6.119, 1.156], [0.0, -12.247, 1.156], [-4.557, -0.985, 1.445], [-3.038, -7.113, 1.445], [-1.519, -0.985, 1.445], [0.0, -7.113, 1.445], [-4.557, -2.894, 1.775], [-3.038, -9.022, 1.775], [-1.519, -2.894, 1.775], [0.0, -9.022, 1.775], [-4.557, -4.785, 2.462], [-3.038, -10.913, 2.462], [-1.519, -4.785, 2.462], [0.0, -10.913, 2.462], [-4.557, -8.857, 3.178], [-3.038, -2.729, 3.178], [-1.519, -8.857, 3.178], [0.0, -2.729, 3.178], [-4.557, -10.747, 3.866], [-3.038, -4.619, 3.866], [-1.519, -10.747, 3.866], [0.0, -4.619, 3.866], [-4.557, -0.401, 4.196], [-3.038, -6.529, 4.196], [-1.519, -0.401, 4.196], [0.0, -6.529, 4.196], [-4.557, -7.522, 4.484], [-3.038, -1.394, 4.484], [-1.519, -7.522, 4.484], [0.0, -1.394, 4.484], [-4.556, -4.274, 5.022], [-3.035, -10.375, 5.024], [-1.518, -4.283, 5.017], [-0.005, -10.362, 5.008], [-4.551, -7.972, 6.276], [-3.047, -1.86, 6.246], [-1.514, -7.949, 6.287], [0.003, -1.849, 6.247], [-1.512, -4.772, 6.779], [-4.552, -4.748, 6.787], [-0.008, -10.835, 6.775], [-3.044, -10.823, 6.814], [-4.566, -11.826, 7.009], [-1.523, -11.822, 7.075], [-3.037, -5.735, 7.115], [-6.065, -5.731, 7.12], [-1.523, -1.473, 7.39], [-4.553, -1.461, 7.406], [0.002, -7.63, 7.452], [-3.028, -7.637, 7.471], [-1.517, -3.391, 8.008], [-4.58, -3.416, 8.092], [-0.006, -9.521, 8.108], [-3.021, -9.497, 8.13], [-6.046, -1.319, 8.764], [-3.036, -1.312, 8.768], [-4.589, -7.466, 8.867], [-1.525, -7.487, 8.969], [-2.997, -3.241, 9.358], [-0.041, -3.235, 9.443], [-4.578, -9.41, 9.486], [-1.438, -9.382, 9.6], [-4.42, -11.304, 9.665], [-3.108, -5.119, 9.856], [-1.48, -11.312, 9.887], [-0.173, -5.122, 9.89], [-5.975, 0.02, 10.064], [-4.682, -6.068, 10.103], [-2.974, -0.096, 10.261], [-1.666, -6.178, 10.401], [-1.531, -2.76, 10.472], [-4.505, -2.825, 10.565], [-3.07, -9.097, 10.687], [-5.997, -9.236, 10.774], [-1.789, -2.928, 12.305], [-3.999, -2.726, 12.285], [-5.148, -12.161, 12.358], [-3.374, -9.0, 12.443], [-4.751, -6.052, 12.544], [-2.966, -0.62, 12.766], [-5.68, -9.807, 12.718], [-2.536, -6.854, 12.95], [-5.708, -3.93, 13.171], [-1.878, -10.764, 13.293], [-0.337, -7.645, 13.389], [-1.79, -4.737, 13.525], [-0.57, -1.493, 13.493], [-4.969, -10.007, 15.015], [-3.511, -0.858, 15.141], [-3.428, -7.001, 15.232], [-4.87, -3.936, 15.298], [-5.759, -1.674, 15.719], [-5.699, -7.785, 15.714], [-2.68, -10.84, 15.577], [-2.665, -4.746, 15.772], [-0.442, -11.625, 16.139], [-0.404, -5.548, 16.263], [-1.941, -2.447, 16.242], [-1.858, -8.62, 16.25], [-4.953, -1.799, 17.961], [-4.936, -7.914, 17.982], [-3.475, -10.965, 17.859], [-3.491, -4.85, 17.999], [-5.723, -11.757, 18.41], [-5.74, -5.678, 18.519], [-2.685, -8.735, 18.513], [-2.689, -2.583, 18.511], [-0.442, -9.528, 19.048], [-0.441, -3.404, 19.062], [-1.9, -0.303, 18.96], [-1.904, -6.475, 19.041], [-4.909, -11.88, 20.672], [-4.966, -5.791, 20.764], [-3.507, -8.828, 20.776], [-3.424, -2.716, 20.79], [-5.744, -9.642, 21.32], [-5.67, -3.504, 21.304], [-2.733, -6.562, 21.256], [-2.676, -0.44, 21.217]]}}, {"contact_face": "(001)", "contact_strains_percent": [6.2, -4.0], "area_angstrom2": 55.9, "formula": "As36Ga48Ni20O72", "electron_barrier_eV": 1.51, "hole_barrier_eV": 2.68, "interface_energy_J_per_m2": 1.72, "k_mesh": [4, 4, 1], "largest_force_eV_per_angstrom": 0.054, "relaxation_settled": true, "thickest_mixed_layer_angstrom": 0.0, "contact_atoms": 56, "contact_atoms_over_3.6_angstrom_from_the_semiconductors": 42, "structure_from_the_learned_potential": {"lattice_angstrom": [[4.557, 6.128, 0.0], [-4.557, 6.128, 0.0], [1.871, 2.822, 39.441]], "species": ["As", "Ni", "As", "As", "As", "Ni", "As", "Ni", "Ni", "As", "As", "As", "Ni", "O", "O", "O", "Ga", "Ga", "Ga", "O", "O", "O", "Ga", "Ga", "Ga", "O", "O", "O", "O", "O", "O", "Ga", "Ga", "Ga", "O", "O", "O", "Ga", "Ga", "Ga", "O", "O", "O", "O", "O", "O", "Ga", "Ga", "Ga", "O", "O", "O", "Ga", "Ga", "Ga", "O", "O", "O", "O", "O", "O", "Ga", "Ga", "Ga", "O", "O", "O", "Ga", "Ga", "Ga", "O", "O", "O", "O", "O", "O", "Ga", "Ga", "Ga", "O", "O", "O", "Ga", "Ga", "Ga", "O", "O", "O", "O", "O", "O", "Ga", "Ga", "Ga", "O", "O", "O", "Ga", "Ga", "Ga", "O", "O", "O", "O", "O", "O", "Ga", "Ga", "Ga", "O", "O", "O", "Ga", "Ga", "Ga", "O", "O", "O", "O", "O", "O", "Ga", "Ga", "Ga", "O", "O", "O", "Ga", "Ga", "Ga", "O", "O", "O", "Ni", "As", "As", "As", "Ni", "Ni", "As", "Ni", "As", "As", "As", "Ni", "As", "Ni", "Ni", "As", "As", "As", "As", "As", "As", "As", "As", "Ni", "Ni", "Ni", "Ni", "As", "As", "As", "As", "As", "As", "As", "As", "Ni", "Ni", "Ni", "Ni", "As", "As", "As", "As"], "cartesian_positions_angstrom": [[-0.758, 7.216, -14.37], [-1.741, 3.296, -14.377], [-2.628, 5.582, -14.343], [1.82, 5.53, -14.259], [-0.638, 1.124, -14.26], [-1.713, 9.494, -14.22], [1.407, 8.395, -12.852], [0.371, 6.289, -12.565], [-3.77, 6.464, -12.533], [1.385, 2.671, -12.5], [-0.587, 4.138, -12.498], [-0.233, 10.391, -12.47], [2.865, 6.434, -12.396], [-3.104, 6.199, -10.716], [0.037, 6.309, -10.691], [2.999, 6.256, -10.601], [-1.456, 3.429, -10.204], [-0.02, 9.552, -10.137], [1.544, 3.262, -10.071], [1.547, 8.589, -10.0], [-1.459, 8.462, -9.781], [-0.027, 2.348, -9.768], [-1.538, 6.543, -9.632], [-0.004, 0.436, -9.49], [1.493, 6.619, -9.488], [-1.508, 4.716, -8.863], [1.519, 4.655, -8.849], [-0.017, 10.82, -8.791], [-3.038, 6.744, -8.114], [0.034, 6.744, -8.107], [3.013, 6.746, -8.086], [0.004, 4.858, -7.422], [-3.039, 4.868, -7.406], [3.031, 4.854, -7.397], [1.516, 9.076, -7.143], [-1.523, 9.07, -7.08], [0.002, 2.948, -7.084], [0.0, 8.076, -6.802], [-3.039, 8.069, -6.794], [3.035, 8.089, -6.794], [-1.516, 5.214, -6.27], [0.0, 11.354, -6.256], [1.515, 5.212, -6.262], [3.035, 7.615, -5.027], [0.003, 7.612, -5.03], [-3.039, 7.6, -5.025], [-1.519, 4.751, -4.484], [0.0, 10.878, -4.484], [1.519, 4.751, -4.484], [-1.519, 9.885, -4.196], [0.0, 3.757, -4.196], [1.519, 9.885, -4.196], [-1.519, 7.976, -3.866], [0.0, 1.848, -3.866], [1.519, 7.976, -3.866], [-1.519, 6.085, -3.178], [0.0, 12.213, -3.178], [1.519, 6.085, -3.178], [3.038, 8.141, -2.462], [0.0, 8.141, -2.462], [-3.038, 8.141, -2.462], [3.038, 6.251, -1.775], [0.0, 6.251, -1.775], [-3.038, 6.251, -1.775], [3.038, 4.341, -1.445], [0.0, 4.341, -1.445], [-3.038, 4.341, -1.445], [-1.519, 3.348, -1.156], [0.0, 9.476, -1.156], [1.519, 3.348, -1.156], [-1.519, 6.604, -0.616], [0.0, 0.476, -0.616], [1.519, 6.604, -0.616], [-1.519, 2.88, 0.616], [0.0, 9.008, 0.616], [1.519, 2.88, 0.616], [-1.519, 6.136, 1.156], [0.0, 0.008, 1.156], [1.519, 6.136, 1.156], [3.038, 5.143, 1.445], [0.0, 5.143, 1.445], [-3.038, 5.143, 1.445], [-1.519, 9.361, 1.775], [0.0, 3.233, 1.775], [1.519, 9.361, 1.775], [-1.519, 7.471, 2.462], [0.0, 1.343, 2.462], [1.519, 7.471, 2.462], [-1.519, 3.399, 3.178], [0.0, 9.527, 3.178], [1.519, 3.399, 3.178], [3.038, 7.636, 3.866], [0.0, 7.636, 3.866], [-3.038, 7.636, 3.866], [3.038, 5.727, 4.196], [0.0, 5.727, 4.196], [-3.038, 5.727, 4.196], [-1.519, 4.734, 4.484], [0.0, 10.861, 4.484], [1.519, 4.734, 4.484], [-1.522, 8.001, 5.031], [0.004, 1.871, 5.027], [1.52, 8.013, 5.025], [-1.52, 4.26, 6.256], [-0.003, 10.4, 6.27], [1.523, 4.274, 6.262], [0.004, 1.396, 6.794], [1.521, 7.544, 6.794], [-1.518, 7.536, 6.802], [0.004, 6.542, 7.08], [3.037, 6.536, 7.083], [-3.035, 6.537, 7.143], [0.006, 4.63, 7.396], [-3.038, 4.617, 7.406], [3.034, 4.626, 7.423], [0.024, 2.739, 8.086], [-1.554, 8.868, 8.107], [1.52, 8.87, 8.114], [-1.504, 4.791, 8.791], [1.516, 4.829, 8.848], [-0.01, 10.898, 8.862], [1.544, 2.866, 9.487], [-1.516, 2.918, 9.491], [0.018, 9.07, 9.63], [3.066, 7.134, 9.77], [-0.058, 7.151, 9.781], [-3.063, 7.023, 10.003], [1.494, 6.221, 10.07], [-1.496, 6.06, 10.134], [-0.059, 12.185, 10.204], [0.038, 3.225, 10.602], [-1.556, 9.306, 10.69], [1.584, 9.415, 10.716], [0.183, 3.049, 12.399], [-1.277, 5.218, 12.466], [3.636, 5.337, 12.494], [1.663, 6.804, 12.498], [2.26, 9.142, 12.526], [-1.885, 9.322, 12.565], [-2.917, 7.213, 12.852], [0.202, 6.111, 14.217], [-0.88, 2.226, 14.252], [1.225, 3.946, 14.258], [1.116, 10.026, 14.337], [-4.328, 6.183, 14.372], [-0.754, 8.389, 14.366], [-2.091, 3.103, 16.112], [-2.104, 9.207, 16.146], [-1.129, 5.339, 16.079], [3.391, 5.336, 16.136], [1.506, 6.94, 16.095], [-3.001, 6.966, 16.141], [-0.744, 8.409, 17.936], [-0.757, 2.277, 17.917], [1.105, 3.891, 17.932], [1.12, 10.026, 17.913], [0.181, 6.146, 17.911], [-4.377, 6.149, 17.924], [-2.102, 3.085, 19.713], [-2.097, 9.216, 19.725], [-1.165, 5.343, 19.715], [3.392, 5.342, 19.726], [1.524, 6.957, 19.711], [-3.034, 6.956, 19.722], [-0.762, 8.402, 21.524], [-0.747, 2.282, 21.504], [1.114, 3.896, 21.518], [1.103, 10.018, 21.501], [0.179, 6.15, 21.515], [-4.379, 6.153, 21.527], [-2.096, 3.094, 23.292], [-2.108, 9.2, 23.326], [-1.198, 5.332, 23.296], [3.413, 5.36, 23.344], [1.527, 6.964, 23.303], [-3.069, 6.959, 23.358]]}, "structure_relaxed_in_r2scan": {"lattice_angstrom": [[4.557, 6.128, 0.0], [-4.557, 6.128, 0.0], [1.849, 2.853, 39.479]], "species": ["As", "Ni", "As", "As", "As", "Ni", "As", "Ni", "Ni", "As", "As", "As", "Ni", "O", "O", "O", "Ga", "Ga", "Ga", "O", "O", "O", "Ga", "Ga", "Ga", "O", "O", "O", "O", "O", "O", "Ga", "Ga", "Ga", "O", "O", "O", "Ga", "Ga", "Ga", "O", "O", "O", "O", "O", "O", "Ga", "Ga", "Ga", "O", "O", "O", "Ga", "Ga", "Ga", "O", "O", "O", "O", "O", "O", "Ga", "Ga", "Ga", "O", "O", "O", "Ga", "Ga", "Ga", "O", "O", "O", "O", "O", "O", "Ga", "Ga", "Ga", "O", "O", "O", "Ga", "Ga", "Ga", "O", "O", "O", "O", "O", "O", "Ga", "Ga", "Ga", "O", "O", "O", "Ga", "Ga", "Ga", "O", "O", "O", "O", "O", "O", "Ga", "Ga", "Ga", "O", "O", "O", "Ga", "Ga", "Ga", "O", "O", "O", "O", "O", "O", "Ga", "Ga", "Ga", "O", "O", "O", "Ga", "Ga", "Ga", "O", "O", "O", "Ni", "As", "As", "As", "Ni", "Ni", "As", "Ni", "As", "As", "As", "Ni", "As", "Ni", "Ni", "As", "As", "As", "As", "As", "As", "As", "As", "Ni", "Ni", "Ni", "Ni", "As", "As", "As", "As", "As", "As", "As", "As", "Ni", "Ni", "Ni", "Ni", "As", "As", "As", "As"], "cartesian_positions_angstrom": [[-0.676, 7.253, -14.344], [-1.715, 3.263, -14.409], [-2.618, 5.54, -14.302], [1.749, 5.437, -14.268], [-0.583, 1.119, -14.246], [-1.716, 9.464, -14.237], [1.353, 8.344, -12.947], [0.368, 6.154, -12.529], [-3.728, 6.519, -12.503], [1.42, 2.692, -12.471], [-0.625, 4.057, -12.488], [-0.247, 10.437, -12.48], [2.871, 6.343, -12.456], [-3.103, 6.212, -10.689], [0.018, 6.296, -10.683], [2.996, 6.32, -10.636], [-1.459, 3.414, -10.181], [-0.02, 9.574, -10.152], [1.562, 3.267, -10.048], [1.533, 8.594, -9.987], [-1.444, 8.463, -9.776], [-0.012, 2.359, -9.746], [-1.538, 6.547, -9.606], [-0.014, 0.448, -9.487], [1.49, 6.636, -9.504], [-1.513, 4.711, -8.839], [1.528, 4.676, -8.844], [-0.024, 10.833, -8.785], [-3.037, 6.753, -8.101], [0.036, 6.752, -8.105], [3.012, 6.763, -8.094], [0.004, 4.873, -7.422], [-3.039, 4.88, -7.409], [3.032, 4.87, -7.402], [1.516, 9.09, -7.13], [-1.525, 9.085, -7.074], [0.003, 2.965, -7.071], [-0.001, 8.092, -6.807], [-3.04, 8.083, -6.791], [3.036, 8.105, -6.798], [-1.516, 5.217, -6.262], [-0.001, 11.356, -6.25], [1.517, 5.216, -6.258], [3.035, 7.629, -5.027], [0.002, 7.628, -5.03], [-3.039, 7.615, -5.02], [-1.519, 4.751, -4.484], [0.0, 10.878, -4.484], [1.519, 4.751, -4.484], [-1.519, 9.885, -4.196], [0.0, 3.757, -4.196], [1.519, 9.885, -4.196], [-1.519, 7.976, -3.866], [0.0, 1.848, -3.866], [1.519, 7.976, -3.866], [-1.519, 6.085, -3.178], [0.0, 12.213, -3.178], [1.519, 6.085, -3.178], [3.038, 8.141, -2.462], [0.0, 8.141, -2.462], [-3.038, 8.141, -2.462], [3.038, 6.251, -1.775], [0.0, 6.251, -1.775], [-3.038, 6.251, -1.775], [3.038, 4.341, -1.445], [0.0, 4.341, -1.445], [-3.038, 4.341, -1.445], [-1.519, 3.348, -1.156], [0.0, 9.476, -1.156], [1.519, 3.348, -1.156], [-1.519, 6.604, -0.616], [0.0, 0.476, -0.616], [1.519, 6.604, -0.616], [-1.519, 2.88, 0.616], [0.0, 9.008, 0.616], [1.519, 2.88, 0.616], [-1.519, 6.136, 1.156], [0.0, 0.008, 1.156], [1.519, 6.136, 1.156], [3.038, 5.143, 1.445], [0.0, 5.143, 1.445], [-3.038, 5.143, 1.445], [-1.519, 9.361, 1.775], [0.0, 3.233, 1.775], [1.519, 9.361, 1.775], [-1.519, 7.471, 2.462], [0.0, 1.343, 2.462], [1.519, 7.471, 2.462], [-1.519, 3.399, 3.178], [0.0, 9.527, 3.178], [1.519, 3.399, 3.178], [3.038, 7.636, 3.866], [0.0, 7.636, 3.866], [-3.038, 7.636, 3.866], [3.038, 5.727, 4.196], [0.0, 5.727, 4.196], [-3.038, 5.727, 4.196], [-1.519, 4.734, 4.484], [0.0, 10.861, 4.484], [1.519, 4.734, 4.484], [-1.521, 7.983, 5.03], [0.004, 1.854, 5.027], [1.52, 7.996, 5.02], [-1.516, 4.255, 6.25], [-0.0, 10.393, 6.261], [1.524, 4.266, 6.257], [0.004, 1.376, 6.796], [1.523, 7.526, 6.79], [-1.516, 7.517, 6.806], [0.008, 6.523, 7.073], [3.037, 6.516, 7.069], [-3.033, 6.52, 7.128], [0.009, 4.611, 7.401], [-3.035, 4.601, 7.408], [3.037, 4.608, 7.421], [0.031, 2.717, 8.093], [-1.551, 8.857, 8.104], [1.522, 8.856, 8.1], [-1.49, 4.776, 8.783], [1.516, 4.804, 8.842], [-0.002, 10.897, 8.837], [1.554, 2.844, 9.501], [-1.499, 2.904, 9.485], [0.026, 9.06, 9.604], [3.058, 7.121, 9.743], [-0.069, 7.145, 9.775], [-3.044, 7.013, 9.984], [1.483, 6.213, 10.046], [-1.492, 6.034, 10.151], [-0.053, 12.194, 10.179], [0.05, 3.158, 10.634], [-1.53, 9.312, 10.678], [1.59, 9.395, 10.687], [0.178, 3.133, 12.453], [-1.26, 5.166, 12.476], [3.674, 5.418, 12.484], [1.629, 6.782, 12.468], [2.22, 9.084, 12.498], [-1.876, 9.451, 12.524], [-2.859, 7.258, 12.941], [0.21, 6.135, 14.232], [-0.924, 2.224, 14.24], [1.302, 4.035, 14.264], [1.11, 10.061, 14.297], [-4.349, 6.209, 14.403], [-0.832, 8.346, 14.337], [-2.111, 3.122, 16.102], [-2.113, 9.214, 16.158], [-1.134, 5.348, 16.07], [3.394, 5.35, 16.148], [1.494, 6.96, 16.106], [-3.016, 6.985, 16.17], [-0.75, 8.422, 17.943], [-0.776, 2.272, 17.912], [1.095, 3.894, 17.946], [1.113, 10.057, 17.918], [0.172, 6.158, 17.913], [-4.388, 6.164, 17.951], [-2.105, 3.098, 19.723], [-2.109, 9.22, 19.748], [-1.164, 5.347, 19.718], [3.386, 5.348, 19.756], [1.515, 6.969, 19.715], [-3.049, 6.971, 19.752], [-0.769, 8.39, 21.554], [-0.751, 2.296, 21.526], [1.12, 3.918, 21.558], [1.094, 10.024, 21.528], [0.174, 6.154, 21.521], [-4.386, 6.16, 21.558], [-2.101, 3.107, 23.315], [-2.104, 9.199, 23.37], [-1.197, 5.336, 23.303], [3.407, 5.36, 23.366], [1.507, 6.97, 23.324], [-3.081, 6.972, 23.401]]}}], "notes_on_the_results": {"notes": ["the search could add or remove atoms at the chemical potentials given, as if from a reservoir, and the interface energy includes what that gained; had the two crystals been their only source, with pure elements left over, the same cells would give 1.57 J/m², or less if those elements reacted in turn", "the valence edge is the highest level on the k-mesh, without spin–orbit coupling, so the gap and the hole barrier may be a little over this method's converged values"]}, "run_times": ["structure search with the learned potential PET-MAD, 5 runs (176 to 221 atoms): 853 to 1,270 s each on 16 vCPUs (AMD EPYC).", "r²SCAN relaxation, 4 runs (176 to 221 atoms): 326 to 1,197 s each on 16 vCPUs (Intel Xeon).", "r²SCAN single point (220 atoms): 1,089 s on 16 vCPUs (Intel Xeon).", "r²SCAN single point, 3 runs (176 to 221 atoms): 219 to 377 s each on 16 vCPUs (Intel Xeon)."]}